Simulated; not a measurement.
{"formula": "Ba2Ca(BO3)2", "space_group": "C2/m", "property": "point defect", "of": {"defect": "Li on Ca's site"}, "method": {"name": "HSE06 supercell at one k-point, with the atoms held where r²SCAN left them after a search in PBEsol, and corrected for its size", "program": "VASP 6.6.1, with our DFT code for the band gap and the permittivities, and pydefect 0.10.1 for the correction", "known_error": "Only two deep acceptors' levels were checked, which were 0.06 and 0.13 eV deeper than measured; it binds localised holes less deeply than our study in r²SCAN, by up to 2 eV in the widest gaps."}, "notes": ["Charges from +1 to −1 were calculated, in a supercell of 66 atoms whose images lie 9.7 Å apart. There, at one mean-value k-point, away from Γ, VASP relaxed eight defect structures with PBEsol, and then, with r²SCAN, the best at each charge that the defect held. A relaxation stops, often at its first step in the second functional, once it is predicted to gain under 4 meV more in the first or 8 meV in the second, and that gain is counted. One that runs out of steps may have up to 50 meV left. The size correction (after Kumagai and Oba) uses a static permittivity of 10.9 to 13.0 by axis.", "Only the nearest neighbours are listed, so longer bonds may be left out.", "The remaining notes are on the crystal's structure and ground state.", "The gap in r²SCAN is typically 20 to 30% too narrow, by our tests."], "caution": "Some of these results are doubtful; see the notes after them.", "values": {"host_band_gap_eV": 5.9, "stable_charges": [0, -1], "further_charges_may_be_stable": true, "transition_levels": [{"charges": "0/-1", "above_valence_band_eV": 0.67, "below_conduction_band_eV": 5.23}]}, "structure": {"cell": {"a": 9.674, "b": 5.446, "c": 6.64, "beta": 119.52}, "sites": [["Ba", "4i", 0.2115, 0, 0.6843], ["Ca", "2a", 0, 0, 0], ["B", "4i", 0.4371, 0, 0.2449], ["O", "4i", 0.2771, 0, 0.1763], ["O", "8j", 0.0176, 0.2805, 0.2733]], "relaxed_in": "r²SCAN", "starting_structure": "a measured one from the Crystallography Open Database"}, "ground_state": {"method": "r²SCAN", "program": "our DFT code", "energy_above_hull_meV_per_atom": 0, "magnetic_order": "none"}, "notes_on_the_results": {"notes": ["VASP then ran HSE06 on two of the defect's structures and on the perfect cell, with the atoms held. Those are the states that were stable in r²SCAN or might become so, and the hybrid hasn't tested any other charge. The valence-band top is the perfect cell's highest level, moved by r²SCAN's step from its k-point to the true top, and the gap of 5.9 eV is HSE06's by our DFT code.", "As the Fermi level rises through the gap, the defect's charge goes from 0 to −1. (0/−1) lies 0.67 eV above the valence-band top and 5.23 eV below the conduction-band bottom. No positive state was found to be stable in the gap (but no starting structure put a second hole into the first one's distortion).", "Counting from the valence-band top, the study from r²SCAN's energies, in the same gap, has (0/−1) at 1.34 eV. That study's energy at a charge of 0 isn't plain r²SCAN's, whose self-interaction tends to spread a carrier. The trapped hole's energy is taken from its orbital, as calculated in the same structure without that carrier.", "At a charge of −1, it has 6 O at 2.23 to 2.48 Å, where Ca had 6 O at 2.32 Å. At a charge of 0, with one unpaired electron and 63% of the atoms' spin on one O, it has 5 O at 2.06 to 2.49 Å, where Ca had 6 O at 2.32 Å (of which 1 O is now 2.84 Å away), and lies 0.4 Å off the site.", "With self-interaction taken out, the study in r²SCAN traps a hole 1.34 eV from the valence-band top, at a charge of 0. Methods can differ by half an eV or more on such a carrier, even on one structure.", "HSE06 often makes so wide a gap too narrow, by a few tenths of an eV or, in the widest, by over 2 eV, so levels may lie further from one edge or both than is given, and one just inside the true gap may be missed."]}, "run_times": {"this_property": ["Our DFT code, r²SCAN single point (11 atoms, 60 k-points): 13 s on 4 vCPUs (AMD EPYC).", "Our DFT code, HSE06 single point (11 atoms, 36 k-points): 19 s on 16 vCPUs (AMD EPYC).", "Our DFT code, r²SCAN single point with band energies (11 atoms, 135 k-points, bands at 4 k-points): 17 s on 4 vCPUs (AMD EPYC).", "Our DFT code, r²SCAN DFPT Γ-point phonons, permittivity and Born charges with their ground state (11 atoms, 60 k-points, further k-points of its own for the field's response): 18 s on 16 vCPUs (AMD EPYC).", "pydefect, finite-size charge corrections, 16 runs: 2 to 6 s each on 4 vCPUs (AMD EPYC), summing to 53 s.", "Its runs, timed or not, include those on the perfect crystal, and the semilocal search for the defect's structures."]}}